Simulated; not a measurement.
{"material": "amorphous In₀.₉Hf₀.₁O₁.₅₅ on 4H-SiC", "family": "amorphous insulators on GaN and silicon carbide", "design": {"channel": "4H-SiC", "host": "In", "guest": "Hf", "share": 0.1, "nitrogen": 0}, "what": "one cell of amorphous In₀.₉Hf₀.₁O₁.₅₅", "formula": "Hf5In40O70", "method": "Quenched from the melt with the learned potential PET-MAD, which also gave the vibrations, and relaxed with its cell in r²SCAN (our DFT code). The gap with vibrations is from one snapshot, so its difference from the gap at rest is noisy. A gap is at Γ. It passes over one filled level for every 20 anions, and up to as many empty ones that are spread over fewer than ten atoms. The optical permittivity is from r²SCAN in VASP.", "check_against_measurements": {"summary": "Barriers for holes were compared with 18 photoemission values from three groups, mostly of simple oxides on GaN. A change of insulator within one group's values was 0.63 eV off, against 1.03 eV for predicting no change, but among the metal oxides alone it was hardly better than predicting no change. Barriers for electrons failed the same check (1.6 eV off, no better than no change), and oxynitrides, the interface's own dipole and the other properties are unchecked.", "properties": {"barrier for holes": {"bar": "missed, with an error in a change of 0.63 eV, where 0.5 was allowed and predicting no change gives 1.03", "least_change_taken_as_resolved": "0.65 eV"}}, "failed": {"barrier for electrons": "an error in a change of 1.63 eV, against a bar of 0.50 and 1.60 for predicting no change"}}, "known_limit": "Against 12 measured cases on GaN and SiC, ten of this method's conduction edges were within about 0.8 eV, as often high as low. MgO's was about 3 eV too low, and that of an oxide of Al and Ti 1.5 eV too high. So a change in the barrier for electrons between insulators was no better than predicting none.", "caveats": ["By our own rule, a cell is partly crystallised if its cations' strongest Bragg peak is over half a perfect crystal's. Glassy ones have 0.15 to 0.4 of it, and some lie between.", "The hybrid's gaps of these glasses can miss those of real films by about 2 eV either way. Silica's is 9.9 eV against a measured 8.9 (Afanas'ev and Stesmans, 2000), and MgO's barriers on GaN are 2.3 eV for holes and 0.1 for electrons, against a measured 1.2 and 2.8 (Supardan and colleagues, 2019)."], "quench_ps": 14.1, "partly_crystallised": false, "density_g_cm3": 6.903, "optical_permittivity_zz": 4.375, "gap_ev": {"r2scan": 1.616, "hse06": 2.582, "dielectric_dependent_pbe0": 3.11, "dielectric_dependent_pbe0_with_vibrations": 3.057}, "cations": {"Hf": {"anions_around": 6.0, "median_bond_angstrom": 2.087}, "In": {"anions_around": 5.35, "median_bond_angstrom": 2.158}}, "largest_force_left_ev_angstrom": 0.02, "structure_from_learned_potential": {"lattice_angstrom": [[11.669, 0.0, 0.0], [0.0, 11.669, 0.0], [0.0, 0.0, 11.669]], "sites_fractional": [["O", 0.2585, 0.7436, 0.5469], ["In", 0.8071, 0.9394, 0.8846], ["In", 0.9587, 0.3355, 0.0723], ["O", 0.9764, 0.0096, 0.9353], ["O", 0.2019, 0.3913, 0.307], ["O", 0.1116, 0.8701, 0.6115], ["O", 0.4606, 0.9213, 0.9418], ["In", 0.0558, 0.0496, 0.3189], ["O", 0.0798, 0.889, 0.39], ["O", 0.585, 0.0714, 0.4048], ["O", 0.3527, 0.4771, 0.0006], ["O", 0.949, 0.1104, 0.7162], ["O", 0.8966, 0.8378, 0.7579], ["O", 0.7489, 0.0087, 0.0507], ["O", 0.7299, 0.0934, 0.8328], ["In", 0.9638, 0.615, 0.091], ["In", 0.3327, 0.0345, 0.8734], ["O", 0.4814, 0.7134, 0.0748], ["O", 0.3633, 0.5955, 0.2367], ["In", 0.5501, 0.2054, 0.2902], ["In", 0.0565, 0.7063, 0.5289], ["In", 0.7157, 0.1917, 0.9952], ["In", 0.7841, 0.8187, 0.6066], ["In", 0.725, 0.4408, 0.2258], ["In", 0.7482, 0.3941, 0.505], ["O", 0.2102, 0.0852, 0.5121], ["In", 0.3185, 0.9623, 0.1806], ["In", 0.8812, 0.2483, 0.331], ["In", 0.0222, 0.1976, 0.8561], ["O", 0.6915, 0.5854, 0.3268], ["O", 0.1817, 0.8779, 0.8352], ["O", 0.2288, 0.0947, 0.2677], ["O", 0.8842, 0.7233, 0.4988], ["O", 0.0228, 0.1739, 0.1504], ["O", 0.6065, 0.1609, 0.6462], ["Hf", 0.3143, 0.6608, 0.0687], ["O", 0.6178, 0.7855, 0.6522], ["O", 0.4128, 0.9697, 0.72], ["O", 0.1503, 0.6364, 0.1337], ["In", 0.2431, 0.7437, 0.7344], ["O", 0.8064, 0.2896, 0.165], ["In", 0.0425, 0.9613, 0.7413], ["O", 0.1712, 0.101, 0.7964], ["O", 0.8102, 0.201, 0.4963], ["Hf", 0.7848, 0.1579, 0.6755], ["O", 0.4201, 0.6936, 0.7228], ["O", 0.9929, 0.4636, 0.1812], ["O", 0.8001, 0.596, 0.8184], ["In", 0.536, 0.648, 0.5647], ["In", 0.9102, 0.0364, 0.1141], ["In", 0.5187, 0.8382, 0.7926], ["Hf", 0.2319, 0.9116, 0.4824], ["O", 0.4951, 0.411, 0.7119], ["O", 0.8702, 0.062, 0.2954], ["O", 0.6609, 0.3275, 0.3596], ["In", 0.1834, 0.4668, 0.9313], ["O", 0.2387, 0.0377, 0.0309], ["In", 0.5142, 0.2394, 0.775], ["In", 0.9605, 0.6654, 0.8276], ["O", 0.3534, 0.2748, 0.1503], ["O", 0.5811, 0.2032, 0.1168], ["O", 0.0168, 0.5216, 0.9354], ["In", 0.7593, 0.0366, 0.4349], ["O", 0.9485, 0.7176, 0.2437], ["O", 0.618, 0.3197, 0.9045], ["In", 0.0515, 0.4822, 0.3466], ["Hf", 0.1279, 0.4534, 0.6517], ["O", 0.4099, 0.2855, 0.3877], ["O", 0.6723, 0.818, 0.9177], ["O", 0.8775, 0.2554, 0.9396], ["O", 0.4054, 0.9421, 0.4706], ["O", 0.5405, 0.4508, 0.1735], ["In", 0.795, 0.7313, 0.3303], ["O", 0.6678, 0.5307, 0.589], ["In", 0.1079, 0.8892, 0.9956], ["O", 0.8734, 0.4219, 0.3763], ["In", 0.2029, 0.1954, 0.6535], ["O", 0.7826, 0.5671, 0.093], ["O", 0.0467, 0.9278, 0.1662], ["In", 0.5432, 0.8904, 0.3566], ["O", 0.7748, 0.3358, 0.6793], ["O", 0.0914, 0.6364, 0.7053], ["O", 0.2433, 0.8201, 0.1016], ["In", 0.2256, 0.2349, 0.3925], ["O", 0.2579, 0.4673, 0.7642], ["In", 0.2012, 0.1964, 0.1063], ["O", 0.1234, 0.3011, 0.9796], ["O", 0.2248, 0.3483, 0.55], ["In", 0.4778, 0.0617, 0.575], ["O", 0.9709, 0.7622, 0.9794], ["In", 0.4105, 0.3699, 0.5561], ["O", 0.4015, 0.2024, 0.9034], ["O", 0.5775, 0.5601, 0.8741], ["O", 0.2746, 0.8352, 0.3201], ["O", 0.0421, 0.5168, 0.5215], ["O", 0.4891, 0.9717, 0.2037], ["In", 0.5821, 0.8855, 0.0712], ["In", 0.7008, 0.6453, 0.961], ["In", 0.683, 0.465, 0.7616], ["In", 0.3719, 0.4181, 0.2558], ["O", 0.0698, 0.3167, 0.7246], ["Hf", 0.116, 0.7753, 0.2438], ["O", 0.7806, 0.9961, 0.6062], ["O", 0.1369, 0.6502, 0.3695], ["In", 0.3209, 0.6621, 0.3998], ["O", 0.3838, 0.2068, 0.6377], ["O", 0.7125, 0.8622, 0.4264], ["O", 0.2698, 0.6557, 0.9022], ["In", 0.4115, 0.54, 0.8252], ["In", 0.4773, 0.3269, 0.0288], ["O", 0.4967, 0.7208, 0.3975], ["O", 0.408, 0.5339, 0.4955], ["In", 0.5499, 0.6396, 0.2286], ["O", 0.6548, 0.796, 0.2126], ["O", 0.0459, 0.2114, 0.3919]]}, "structure_after_r2scan": {"lattice_angstrom": [[11.588, -0.008, 0.17], [-0.008, 11.599, -0.117], [0.17, -0.117, 11.825]], "sites_fractional": [["O", 0.2548, 0.7421, 0.5461], ["In", 0.8081, 0.9379, 0.887], ["In", 0.9548, 0.3374, 0.0744], ["O", 0.9782, 0.0087, 0.9376], ["O", 0.2007, 0.3943, 0.312], ["O", 0.107, 0.8751, 0.6077], ["O", 0.4595, 0.9186, 0.9453], ["In", 0.0534, 0.0474, 0.3181], ["O", 0.0783, 0.8892, 0.3885], ["O", 0.5841, 0.0718, 0.4051], ["O", 0.3528, 0.4791, 0.9967], ["O", 0.952, 0.1104, 0.7205], ["O", 0.8972, 0.8359, 0.7586], ["O", 0.7472, 0.0103, 0.0511], ["O", 0.7321, 0.0909, 0.8331], ["In", 0.9606, 0.6163, 0.0904], ["In", 0.3348, 0.0343, 0.8743], ["O", 0.4943, 0.7067, 0.0706], ["O", 0.3635, 0.5988, 0.2336], ["In", 0.552, 0.2013, 0.2875], ["In", 0.0573, 0.7045, 0.5323], ["In", 0.7127, 0.1923, 0.9917], ["In", 0.7882, 0.8203, 0.6073], ["In", 0.7233, 0.4406, 0.2317], ["In", 0.7473, 0.3877, 0.5071], ["O", 0.209, 0.087, 0.5094], ["In", 0.3185, 0.9651, 0.1781], ["In", 0.8819, 0.2475, 0.3283], ["In", 0.0243, 0.1999, 0.8576], ["O", 0.69, 0.5892, 0.3284], ["O", 0.182, 0.8763, 0.8332], ["O", 0.2264, 0.0985, 0.2638], ["O", 0.8861, 0.7222, 0.4964], ["O", 0.0182, 0.1774, 0.1522], ["O", 0.6106, 0.1505, 0.6501], ["Hf", 0.3208, 0.6588, 0.0649], ["O", 0.6212, 0.785, 0.6535], ["O", 0.4174, 0.9654, 0.7246], ["O", 0.1527, 0.6339, 0.1277], ["In", 0.2461, 0.7407, 0.7331], ["O", 0.8033, 0.2881, 0.1695], ["In", 0.0446, 0.9605, 0.7461], ["O", 0.1749, 0.1024, 0.7962], ["O", 0.8094, 0.203, 0.4962], ["Hf", 0.7889, 0.1557, 0.6775], ["O", 0.4221, 0.6907, 0.7154], ["O", 0.9896, 0.4672, 0.1827], ["O", 0.7986, 0.5934, 0.8267], ["In", 0.5393, 0.6491, 0.5585], ["In", 0.9093, 0.0359, 0.1145], ["In", 0.5208, 0.8329, 0.796], ["Hf", 0.2287, 0.9127, 0.4807], ["O", 0.4961, 0.4093, 0.7054], ["O", 0.8674, 0.0596, 0.2938], ["O", 0.656, 0.3271, 0.3632], ["In", 0.1818, 0.4682, 0.935], ["O", 0.2376, 0.0374, 0.0299], ["In", 0.5147, 0.2412, 0.7726], ["In", 0.9582, 0.6656, 0.8309], ["O", 0.346, 0.2826, 0.1453], ["O", 0.5774, 0.2036, 0.1141], ["O", 0.0142, 0.5219, 0.9363], ["In", 0.7579, 0.0375, 0.4366], ["O", 0.9486, 0.7192, 0.2426], ["O", 0.616, 0.3211, 0.9035], ["In", 0.0478, 0.4846, 0.3474], ["Hf", 0.1268, 0.4525, 0.6534], ["O", 0.4081, 0.2831, 0.3825], ["O", 0.6733, 0.8163, 0.9195], ["O", 0.8764, 0.2564, 0.9429], ["O", 0.4045, 0.9384, 0.4749], ["O", 0.5412, 0.4508, 0.1759], ["In", 0.7953, 0.7338, 0.3331], ["O", 0.6703, 0.5315, 0.588], ["In", 0.1118, 0.8873, 0.9963], ["O", 0.8722, 0.4222, 0.3779], ["In", 0.2056, 0.1943, 0.6533], ["O", 0.7772, 0.5678, 0.0953], ["O", 0.0471, 0.927, 0.1662], ["In", 0.5422, 0.892, 0.3541], ["O", 0.7722, 0.3344, 0.68], ["O", 0.0913, 0.6366, 0.7076], ["O", 0.2474, 0.8193, 0.1018], ["In", 0.2227, 0.2366, 0.3928], ["O", 0.2536, 0.4666, 0.7661], ["In", 0.1972, 0.1979, 0.1061], ["O", 0.1219, 0.3021, 0.9812], ["O", 0.2281, 0.3475, 0.5516], ["In", 0.4797, 0.0552, 0.579], ["O", 0.9717, 0.7635, 0.9812], ["In", 0.4152, 0.3671, 0.55], ["O", 0.4008, 0.2034, 0.9018], ["O", 0.5728, 0.5646, 0.8682], ["O", 0.2764, 0.8372, 0.3187], ["O", 0.0459, 0.5155, 0.5236], ["O", 0.4892, 0.9776, 0.205], ["In", 0.5836, 0.8882, 0.0718], ["In", 0.6894, 0.6421, 0.9684], ["In", 0.6835, 0.4701, 0.7582], ["In", 0.372, 0.4195, 0.2586], ["O", 0.067, 0.3165, 0.7249], ["Hf", 0.1182, 0.7741, 0.2428], ["O", 0.7948, 0.9971, 0.6011], ["O", 0.1353, 0.6515, 0.367], ["In", 0.321, 0.661, 0.3991], ["O", 0.388, 0.2054, 0.6351], ["O", 0.7097, 0.8624, 0.4305], ["O", 0.2772, 0.661, 0.9012], ["In", 0.4098, 0.5385, 0.8179], ["In", 0.4749, 0.3277, 0.0276], ["O", 0.4963, 0.7217, 0.3974], ["O", 0.4111, 0.5314, 0.4896], ["In", 0.5521, 0.641, 0.2286], ["O", 0.6531, 0.802, 0.2147], ["O", 0.0431, 0.2102, 0.3924]]}, "run_times": ["r²SCAN and HSE06 on the channel's crystal in our DFT code (8 atoms): 8 s on 16 vCPUs (Intel Xeon).", "melt, quench and vibrations of the glass with PET-MAD, 6 runs (115 atoms): 1,716 to 1,802 s each on 4 vCPUs (AMD EPYC).", "r²SCAN relaxation of the glass in our DFT code, 6 runs (115 atoms): 236 to 539 s each on 16 vCPUs (AMD EPYC, Intel Xeon).", "levels of the glass in our DFT code, once with HSE06 and twice with dielectric-dependent PBE0, 6 runs (115 atoms): 492 to 1,246 s each on 16 vCPUs (AMD EPYC, Intel Xeon).", "melt and quench of the insulator on the channel with PET-MAD, 10 runs (287 atoms): 749 to 1,466 s each on 16 vCPUs (AMD EPYC, Intel Xeon).", "r²SCAN relaxation of the stack in our DFT code, 10 runs (383 atoms): 252 to 558 s each on 16 vCPUs (AMD EPYC, Intel Xeon)."]}